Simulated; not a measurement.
{"formula": "CoNiP", "space_group": "F-43m", "property": "altermagnetism and spin splitting", "method": {"name": "r²SCAN", "program": "dft", "known_error": "Its classing of a given order agreed with a second analysis for all 137 antiferromagnets in our tests, so it is as sure as the calculated order and structure."}, "notes": ["The remaining notes are on the crystal's structure and ground state.", "r²SCAN can give a metal moments that are too large, or that the real one lacks, and can choose the wrong order."], "values": {"is_altermagnet": false, "largest_spin_moment_within_a_sphere_μB": 0.75}, "structure": {"cell": {"a": 5.162}, "sites": [["Co", "4a", 0, 0, 0], ["Ni", "4b", 0.5, 0.5, 0.5], ["P", "4c", 0.25, 0.25, 0.25]], "relaxed_in": "r²SCAN", "starting_structure": "a calculated one from the Alexandria database"}, "ground_state": {"method": "r²SCAN", "program": "dft", "energy_above_hull_meV_per_atom": 0, "magnetic_order": "antiferromagnetic"}, "notes_on_the_results": {"notes": ["In the calculated order, spins are opposed in 2/3 of the Co–Co pairs at 3.65 Å and in none at 5.16 Å. The real crystal's pattern can be another.", "It isn't an altermagnet, since a translation takes one spin's atoms to the other's, which makes the two spins' bands the same at every k-point. None of the orders that were searched is one."]}}